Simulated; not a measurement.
{"formula": "Rb3KOs2O8", "space_group": "P-3m1", "property": "refractive index and optical absorption", "method": {"name": "r²SCAN by independent particles, moved to HSE06's gap, without excitons, local fields, phonons or spin–orbit coupling", "program": "dft", "known_error": "We have no test on magnets, and in our tests on 54 other crystals with direct gaps over 1.2 eV, it missed the refractive index measured below the gap by 3% on average."}, "notes": ["In a magnet one shift for all transitions is crude, and those within an ion's own shell, which colour many such crystals, are missing. If p, d or f levels of Os form a band edge, spin–orbit coupling mixes them, which can brighten a weak or forbidden transition, though not one that parity forbids.", "Spin–orbit coupling, which is left out, may change the gap and this spectrum.", "The onsets share the error of HSE06's gap. In our one test on a magnet of a 4d or 5d metal HSE06's gap was about 2 eV wider than the measured one, and in 44 magnetic insulators of 3d metals it missed by 0.7 eV on average.", "The remaining notes are on the crystal's structure and ground state.", "With spin–orbit coupling a gap in r²SCAN is usually too narrow, so it needn't be nearer the real one than the gap without.", "The magnetic orders were compared without spin–orbit coupling, which is strong on Os, and can change which is lowest.", "r²SCAN can choose the wrong magnetic order, or give one to a crystal that really has none."], "caution": "Some of these results are doubtful; see the notes after them.", "structure": {"cell": {"a": 6.27, "c": 8.114}, "sites": [["Rb", "1a", 0, 0, 0], ["Rb", "2d", "1/3", "2/3", 0.3498], ["K", "1b", 0, 0, 0.5], ["Os", "2d", "1/3", "2/3", 0.8008], ["O", "2d", "1/3", "2/3", 0.0184], ["O", "6i", 0.1819, 0.8181, 0.7102]], "relaxed_in": "r²SCAN", "starting_structure": "a calculated one from the Alexandria database"}, "values": {"refractive_index_at_long_wavelengths": 1.81, "electronic_permittivity": 3.26, "refractive_index_at_589_nm": 1.88, "refractive_index_at_589_nm_by_polarisation": {"across c": 1.86, "along c": 1.91}, "birefringence_at_long_wavelengths": 0.064, "birefringence_at_589_nm": 0.065, "abbe_number": null, "onset_of_direct_absorption_at_1_per_μm_eV": 2.55, "onset_above_band_gap_eV": 0.05, "onset_of_direct_absorption_at_10_per_μm_eV": 2.72, "direct_absorption_at_589_nm_per_μm": 0, "efficiency_of_an_ideal_solar_cell_0.5_μm_thick_by_direct_absorption_percent": 8.5}, "ground_state": {"method": "r²SCAN", "program": "dft", "energy_above_hull_meV_per_atom": 60, "magnetic_order": "antiferromagnetic"}, "notes_on_the_results": {"notes": ["Every transition is moved up by 1.20 eV, which makes the least direct gap 2.55 eV, as in HSE06. The band gap in HSE06 is 2.50 eV, and without phonons nothing is absorbed between the two.", "The transition across r²SCAN's least direct gap is weak: its Kane energy 2|p|²/m is 0.02 eV, as a mean over polarisations (0.03 across c and 0.00 along c). No transition at that point up to 3.0 eV higher has a mean Kane energy of 1 eV.", "The polarisations' onsets lie close together: their spread, from where one reaches 1 per μm to where all do, is 0.05 eV.", "Up to 10 eV, the mean ε₂, smoothed by 0.1 eV, has 6 peaks, of which the lowest in energy and the most prominent are 0.75 at 2.7 eV, 4.0 at 5.7 eV, 4.8 at 7.0 eV and 5.4 at 9.4 eV.", "The mean index rises by 0.1685 from 656 to 486 nm, for an Abbe number of 5.2, which doesn't count, since the crystal absorbs at or near those wavelengths.", "Sunlight (AM1.5G) offers 6.2 mA/cm² above the band gap of 2.50 eV, of which a film 500 nm thick on a mirror, with no reflection at its front, absorbs 4.2 by direct transitions. With only the radiative loss of a perfect absorber with that gap, a film's efficiency would be 8.5%.", "The order of its spins splits polarisations that the given structure makes alike, so the spread of the onsets is unsure, and the birefringence may owe something to that order.", "The remaining notes are on the crystal's structure and ground state.", "Without a U, the gap in r²SCAN of a compound with moments on an open d shell can be several times too narrow."]}, "run_times": {"this_property": ["HSE06 single point with band energies (28 atoms, 16 k-points, bands at 6 k-points, spin-polarised): 96 s on 16 vCPUs (Intel Xeon).", "r²SCAN single point with independent-particle optics (28 atoms, 72 k-points, 243 bands, k·p interpolation between the k-points, spin-polarised): 69 s on 16 vCPUs (Intel Xeon).", "r²SCAN single point with independent-particle optics (28 atoms, 72 k-points, 1 k-point for the optics, 59 empty bands, spin-polarised): 88 s on 16 vCPUs (Intel Xeon).", "Together these used 67 vCPU-minutes."]}}